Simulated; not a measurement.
{"formula": "CoNi4Al5", "space_group": "P4/mmm", "property": "magnetic ordering temperature, exchange couplings and magnons", "method": {"name": "r²SCAN linear response, with a classical Monte Carlo", "program": "The DFT code and UppASD 6.0.2"}, "notes": ["The spins are turned slightly, with all the electrons free to relax, and the energy is mapped on E = −Σ J e·e over pairs of unit vectors, so a positive J favours parallel spins.", "The Curie–Weiss temperature is much rougher than an ordering temperature, and can have the wrong sign where couplings compete.", "A coupling's neighbours are the number of such pairs that an atom of its first site has, on average.", "The remaining notes are on the crystal's structure and ground state.", "r²SCAN puts the magnetic metals Cr, Fe and Co too low in energy beside many of their compounds, so one that has been made can seem unstable, most of all where that element is among its competing phases.", "r²SCAN can give a metal moments that are too large, or that the real one lacks, and can choose the wrong order."], "caution": "Some of these results are doubtful; see the notes after them.", "structure": {"cell": {"a": 2.863, "c": 14.246}, "sites": [["Co", "1a", 0, 0, 0], ["Ni", "2g", 0, 0, 0.1987], ["Ni", "2g", 0, 0, 0.3986], ["Al", "1d", 0.5, 0.5, 0.5], ["Al", "2h", 0.5, 0.5, 0.0972], ["Al", "2h", 0.5, 0.5, 0.299]], "relaxed_in": "r²SCAN", "starting_structure": "a calculated one from the Alexandria database"}, "values": {"curie_temperature_K": 143, "mean_field_temperature_K": 201, "curie_weiss_temperature_K": 201, "model_keeps_the_order": true, "magnon_bandwidth_meV": 280, "mean_spins_with_what_they_induce_μB": {"Co": 0.69}, "chief_couplings": [{"pair": "Co–Co", "distance_Å": 2.86, "neighbours": 4, "J_meV": 9.6}, {"pair": "Co–Co", "distance_Å": 4.05, "neighbours": 4, "J_meV": -2.6}, {"pair": "Co–Co", "distance_Å": 5.73, "neighbours": 4, "J_meV": 5.4}, {"pair": "Co–Co", "distance_Å": 6.4, "neighbours": 8, "J_meV": -0.7}, {"pair": "Co–Co", "distance_Å": 8.59, "neighbours": 4, "J_meV": 1.3}, {"pair": "Co–Co", "distance_Å": 14.25, "neighbours": 2, "J_meV": -0.9}, {"pair": "Co–Co", "distance_Å": 14.53, "neighbours": 8, "J_meV": 1.0}]}, "ground_state": {"method": "r²SCAN", "program": "dft", "energy_above_hull_meV_per_atom": 5, "magnetic_order": "ferromagnetic", "kind_of_order_is_decided_in_this_method": false}, "notes_on_the_results": {"notes": ["In this calculation it is a metal.", "All of one atom's couplings add up to: Co +51.9 meV. The model fades them out between 12 and 24 Å, and each sum is of the faded ones, though the chief couplings are given whole.", "In the model this order is stable against every small turn, so no spiral, canting or other order lies lower.", "Moments this small change their size as they turn, which the model leaves out, so the temperatures may be wrong by a factor of two or more. Couplings that oppose this order cancel 35% of those that favour it. The Monte Carlo's figure is sensitive to errors in that share.", "The magnons are from linear spin-wave theory without anisotropy, and the stiffness D of ħω = Dq² is 806 meV Å², the geometric mean of three principal values that run from 640 to 900. That is an exchange stiffness A of 1.9 pJ/m. But the long waves depend too much on distant couplings for that to be given as a value. The higher magnons would be broadened by the electrons' spin flips. The model holds these small moments at a fixed size, so its magnons may be far off.", "The response is on a k-mesh of 784 points, with a smearing of 0.1 eV.", "A metal's distant couplings converge slowly. In our test on 142 metals of up to 16 atoms, by the force theorem, a k-mesh 1.5 times as fine, with the couplings faded out by 36 Å, changed the mean-field temperature by a median 1%. It changed those stiffnesses and magnon speeds that we would give as values by a median 3%, and one in ten by over 14%, and it reversed the order's stability against small turns in 9 of the metals.", "The remaining notes are on the crystal's structure and ground state.", "The magnetic order is undecided, since the lowest states are too close to rank with confidence."]}, "run_times": {"this_property": ["r²SCAN single point (10 atoms, 128 k-points, spin-polarised, light settings): 9 s on 4 vCPUs (AMD EPYC).", "r²SCAN single point with exchange couplings (10 atoms, 784 k-points, spin-polarised): 5.6 min on 8 vCPUs (Intel Xeon).", "UppASD, classical Heisenberg Monte Carlo temperature scan with the model's ground state and spin waves (1 spin and 255 couplings per cell, supercells of some thousands of spins): 4.6 min on 2 vCPUs (AMD EPYC).", "Together these used 55 vCPU-minutes."]}}